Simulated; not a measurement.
{"material": "A free film of non-polar orthorhombic (Pbcn) ZrO2 with (100) faces, 4 layers of cations thick, at its crystal's own lattice, bare", "series": ["A free film of ZrO2 with faces that come from the fluorite cube's {100}, 4 layers of cations thick, at its crystal's own lattice, bare. What changes is the phase and its face.", "A free film of non-polar orthorhombic (Pbcn) ZrO2 with (100) faces, at its crystal's own lattice, bare. What changes is the thickness.", "A free film of a compound in the phase non-polar orthorhombic (Pbcn) with (100) faces, 4 layers of cations thick, at its crystal's own lattice, bare. What changes is the compound."], "method": "Plane-wave PAW DFT in VASP 6.6.1, with static nuclei and a 600 eV cutoff, on a neutral periodic film of Zr8O16 with 14 Å of vacuum and a dipole correction. It was cut from the crystal's r²SCAN+rVV10 structure (indexed on a cell of 5.029, 5.615 and 5.183 Å at 90.0°, 90.0° and 90.0°), with a face of 5.183 × 5.615 Å at 90.0°. Energies are on a 2×2 k-mesh that is shifted off Γ. Levels are on a 2×2 one with Γ, which can miss a band's edge, and so are HSE06's energies, as differences from r²SCAN+rVV10's. One-shot HSE06 is HSE06's energy and levels on r²SCAN+rVV10's orbitals, without self-consistency. There is no vibrational energy, substrate or electrode. The learned potential PET-MAD, with an electrostatic term of ours, relaxed 183 arrangements of a face on 1 cut between the layers of cations, with the inside held, and then 26 whole films. It also relaxed 13 starts made from the forms that like films take at another thickness or strain, in a smaller cell or in a like compound. With steps from PET-MAD, r²SCAN+rVV10 relaxed 5 structures, and this is the lowest. The others ended +1.19, +1.19, +1.69 and +1.69 eV from it. No larger cell was searched, and no other phase unless this film or a like one fell into it. Every atom was free, with no symmetry. The other functionals' values are single points on that structure and on its crystal's. By our own marks, a film keeps its phase if at most a twentieth of its middle layers' bonds break, as few are new, and as vectors they lie within 0.35 Å of the crystal's on average. A bond that moves by over 1.2 Å counts as broken.", "known_errors": ["r²SCAN+rVV10's bare surface energies, as means over Wulff shapes, against 17 measured on oxides, nearly all by calorimetry on powders: 28% off on average (our mark is 25%), and 7 are too large in size; the changes between them are 79% off (mark 50%), and 37 of 49 go the right way. This missed our marks. The measurements disagree too: monoclinic ZrO2 has 3.45 J/m² by its heat of solution (Radha et al., 2009), and 1.93 by that of adsorbing water (Drazin and Castro, 2015).", "r²SCAN+rVV10's shifts of the outer atoms, against 18 from diffraction on TiO2, Al2O3, MgO and ZnO: 64% off on average (our mark is 40%), and 12 are too large in size; 16 of 18 have the right sign. This missed our marks.", "The crystals' ionisation energies in HSE06, one-shot or self-consistent, against 9 from photoemission on oxides and GaN: 7% off on average (our mark is 10%), and 3 are too large in size; the changes between them are 71% off (mark 50%), and 24 of 27 go the right way. This missed our marks.", "A search with twice the effort, from another seed, found a lower form, by over 0.02 J/m², in 0 of 40 bare films that keep their phase. The largest gain was 0.00 J/m², or 0% of their mean surface energy.", "The records give the forms so found, but a film with no such start may have missed as much.", "In PBEsol, Quantum ESPRESSO's energies for each area differ from VASP's by 1.1% on average, in 82 of our bare films.", "On average over the 319 of our bare ZrO2 films that had both, one-shot HSE06 differs from self-consistent HSE06 by 0.2% in the energy for each area, +0.05 eV (+0.6%) in the ionisation energy and +0.12 eV (+2.4%) in the gap."], "doubts": ["Some of these results are doubtful; see the notes after them."], "thickness_at_the_crystal's_density_nm": 1.01, "r²SCAN+rVV10_phase": "Of the 36 bonds that its middle has as cut, it has broken 2, and it has made 8 new. As vectors they lie 0.71 Å from the crystal's. The coordination there is 6.3. So it has left its phase, as it was cut. Of the compound's crystals that we calculated, each turned and strained to fit, the nearest to its middle is monoclinic (P2₁/c), with the atoms a root-mean-square 0.15 Å off, and the next is non-polar orthorhombic (Pbcn), at 0.35 Å. That is no close fit.", "energies": {"about": "The film's energy over that of its crystal, for the area of its two faces, so it's their mean.", "excess_energy_J_per_m2": {"r²SCAN+rVV10": 1.726, "r²SCAN": 1.529, "PBEsol": 1.373, "LDA": 1.58, "one-shot HSE06": 1.497, "HSE06": 1.487, "spread_as_percent_of_the_main_value": 20}, "the_compound's_usual_phase": "monoclinic (P2₁/c)", "the_film's_energy_over_that_phase's_crystal_meV_per_cation": {"r²SCAN+rVV10": 926.5, "r²SCAN": 820.3, "PBEsol": 782.9, "LDA": 915.8, "one-shot HSE06": 788.6, "HSE06": 787.6}, "its_own_crystal's_part_of_that_meV_per_cation": {"r²SCAN+rVV10": 142.5, "r²SCAN": 125.9, "PBEsol": 159.5, "LDA": 198.1, "one-shot HSE06": 108.6, "HSE06": 112.1}}, "r²SCAN+rVV10_stress": {"about": "The film's stress beyond its crystal's, as the mean of its two faces. It's positive where a face would shrink, and x is along the cell's first axis.", "excess_stress_N_per_m": {"xx": 1.69, "yy": 7.65, "xy": 0.0}}, "levels_eV": {"the_top's_vacuum_over_the_bottom's": {"r²SCAN+rVV10": 0.0, "r²SCAN": 0.0, "PBEsol": 0.0, "LDA": 0.0, "HSE06": 0.0}, "about_the_edges": "Against the vacuum beside each face. The film's own edges are its last filled and first empty levels, wherever in the film they lie.", "the_film's_own_edges": {"r²SCAN+rVV10": {"top": {"ionisation_energy": 7.68, "electron_affinity": 3.66}, "bottom": {"ionisation_energy": 7.68, "electron_affinity": 3.66}, "gap": 4.02}, "one-shot HSE06": {"top": {"ionisation_energy": 8.41, "electron_affinity": 3.22}, "bottom": {"ionisation_energy": 8.41, "electron_affinity": 3.23}, "gap": 5.18}, "HSE06": {"top": {"ionisation_energy": 8.4, "electron_affinity": 3.33}, "bottom": {"ionisation_energy": 8.4, "electron_affinity": 3.33}, "gap": 5.07}}}, "r²SCAN+rVV10_structure": {"about": "Coordinations are Hoppe's effective ones, with their weighted bond lengths. An anion's charge is Bader's, with its hydrogens'. A face's anions are those down to 1.2 Å under its outer layer of cations.", "space_group_within_0.05_A": "P2_1/c", "its_cut_leaves_two_like_faces": true, "the_crystal": {"coordination": 5.7, "bond_A": 2.096, "bader_charge_e": 2.69, "anions": ["8 O on 3 cations at 2.11 Å, -1.34 e"]}, "layers_of_cations_from_the_top": {"coordination": [4.8, 6.3, 6.3, 4.8], "bond_A": [2.087, 2.144, 2.144, 2.087], "bader_charge_e": [2.58, 2.66, 2.66, 2.58]}, "spacings_between_them_A": [2.196, 2.769, 2.196], "their_changes_from_the_crystal's_percent": [-12.6, 10.1, -12.6], "each_face's_anions_and_any_foreign_ones_inside": {"top": ["2 O on 2 cations at 1.98 Å, -1.21 e", "2 O on 4 cations at 2.30 Å, -1.38 e"], "bottom": ["2 O on 2 cations at 1.98 Å, -1.21 e", "2 O on 4 cations at 2.30 Å, -1.38 e"]}, "cell_A": [[5.183, 0.0, 0.0], [0.0, 5.615, 0.0], [0.0, 0.0, 23.2]], "fractional_positions": {"O": "0.0200 0.4562 0.6992; 0.9396 0.9561 0.6992; 0.4736 0.9533 0.6226; 0.4857 0.4533 0.6226; 0.9712 0.3935 0.5919; 0.9879 0.8934 0.5919; 0.4097 0.3519 0.5144; 0.5489 0.8520 0.5143; 0.9098 0.1464 0.4857; 0.0490 0.6464 0.4857; 0.4879 0.6049 0.4081; 0.4711 0.1050 0.4081; 0.9855 0.0452 0.3774; 0.9736 0.5452 0.3774; 0.5194 0.0428 0.3008; 0.4399 0.5428 0.3008", "Zr": "0.1523 0.1732 0.6544; 0.8072 0.6732 0.6543; 0.6734 0.1667 0.5597; 0.2854 0.6666 0.5597; 0.7853 0.8318 0.4404; 0.1734 0.3317 0.4403; 0.3071 0.8256 0.3457; 0.6522 0.3256 0.3457"}}, "notes_on_the_results": {"doubts": ["ZrO2's free Pbcn crystal isn't quite a minimum in r²SCAN+rVV10. ", "This film has left the phase that it was cut from, so its values are those of what it became, and its energy for each area isn't that phase's surface energy. "]}, "run_times": ["a crystal's r²SCAN+rVV10 relaxation in VASP, with steps from PET-MAD, 10 runs (12 to 24 atoms): 274 to 1,537 s each on 16 vCPUs (AMD EPYC, Intel Xeon).", "a search of the faces with the learned potential PET-MAD, 2 runs (24 atoms): 92 to 131 s each on 16 vCPUs (AMD EPYC).", "a film's r²SCAN+rVV10 relaxation in VASP, with steps from PET-MAD, 5 runs (24 atoms): 575 to 1,648 s each on 16 vCPUs (AMD EPYC, Intel Xeon).", "relaxations with the learned potential PET-MAD, 2 runs (24 atoms): 42 s each on 8 vCPUs (Intel Xeon).", "a film's single points in VASP, in r²SCAN+rVV10, r²SCAN, PBEsol and the LDA, with Bader's charges by critic2 (24 atoms): 467 s on 16 vCPUs (AMD EPYC).", "a film's one-shot HSE06 single point in VASP, after one in r²SCAN+rVV10 (24 atoms): 186 s on 16 vCPUs (AMD EPYC).", "a film's HSE06 single point in VASP, after one in r²SCAN+rVV10 (24 atoms): 1,074 s on 16 vCPUs (Intel Xeon).", "a crystal's single points in VASP, in r²SCAN+rVV10, r²SCAN, PBEsol and the LDA, with Bader's charges by critic2 (12 atoms): 203 s on 8 vCPUs (AMD EPYC).", "a crystal's one-shot HSE06 single point in VASP, after one in r²SCAN+rVV10, 3 runs (12 atoms): 144 to 199 s each on 8 vCPUs (AMD EPYC).", "a crystal's HSE06 single point in VASP, after one in r²SCAN+rVV10 (12 atoms): 661 s on 16 vCPUs (AMD EPYC).", "a crystal's single points in VASP, in r²SCAN+rVV10, r²SCAN, PBEsol and the LDA, with Bader's charges by critic2, 2 runs (12 atoms): 179 to 256 s each on 16 vCPUs (AMD EPYC).", "a crystal's HSE06 single point in VASP, after one in r²SCAN+rVV10, 2 runs (12 atoms): 838 to 1,148 s each on 32 vCPUs (AMD EPYC).", "a crystal's r²SCAN+rVV10 relaxation in VASP, with steps from PET-MAD, 2 runs (12 atoms): 330 to 446 s each on 8 vCPUs (Intel Xeon)."]}